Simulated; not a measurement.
{"formula": "YRuB2", "space_group": "Pnma", "property": "Bader charges", "method": {"name": "r²SCAN, with Bader's analysis of the density", "program": "our DFT code", "known_error": "In our tests on over 100 crystals, our DFT code's and VASP's mean charges of an element differed by 0.01 e in the median, and by about 0.3 e at most, in perchlorates, where our DFT code's match a calculation with all the electrons."}, "notes": ["A Bader charge is not an oxidation state: in a salt it's usually smaller, and in an alloy it also counts how the atoms share the space.", "Our own script averages the atoms' charges, and gives any maximum of the density on a bond between two like atoms of a non-metal or metalloid to those atoms.", "Electrons between the atoms, as in an electride, count as an atom's unless the density has a maximum there."], "values": {"mean_charges_e": {"Y": 1.67, "Ru": -0.43, "B": -0.62}, "mean_basin_volumes_Å3": {"Y": 13.4, "Ru": 17.4, "B": 9.5}}, "structure": {"cell": {"a": 5.9, "b": 5.308, "c": 6.353}, "sites": [["Y", "4c", 0.0106, 0.25, 0.1635], ["Ru", "4c", 0.1814, 0.25, 0.682], ["B", "8d", 0.1304, 0.5847, 0.4608]], "relaxed_in": "r²SCAN", "starting_structure": "a calculated one from the Materials Project"}, "ground_state": {"method": "r²SCAN", "program": "our DFT code", "energy_above_hull_meV_per_atom": 2, "magnetic_order": "none"}, "run_times": {"this_property": ["Our DFT code, r²SCAN single point with Bader charges (16 atoms, 448 k-points): 9 s on 16 vCPUs (AMD EPYC)."]}}